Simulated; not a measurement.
{"subject": "A step of wet etching: the Si–H bond of SiH₂(GeH₃)–H, attacked in water by water, with 3 further water molecules", "context": "The cluster is a free molecule that stands for one site of SiGe, with no lattice to hold it. The etchant is met in rinses and every aqueous bath. Clusters and etchants are crossed systematically, so this needn't be a workable etch, and one step's rate isn't a film's etch rate.", "cluster_smiles": "[GeH3][SiH2:1][H:2]", "etchant_smiles": "[OH2:3]", "numbered_atoms": "1 is the centre, 2 leaves it, and 3 or an atom like it attacks. Protons on N, O, S and halogens are free to move, so the names are of the starting forms.", "total_charge": 0, "method": {"search": "A learned potential (OrbMol-v2), with a correction for the solvent that we fitted to DFT, searched at random for the complexes, intermediates and saddles, with protons passing directly or by way of the other molecules. It kept only paths on which the named etchant breaks the named bond, though a water may bind the centre too, and which leave the cluster's other bonds whole. So an attack by another of the molecules, on another bond or on a capping group may be faster. Most of that search ran on a quicker network that we taught to copy the potential, which then refined the lowest. All structures are closed shells, so no path by way of radicals, or of the solid's own electrons and holes, was searched.", "structures_and_vibrations": "B3LYP-D4 in PySCF, in a C-PCM continuum of water with SMD's radii (but at least 2 Å for metals), then converged the lowest candidates, followed each saddle downhill to both its ends by relaxations in short steps, and gave the vibrations, by differences of its forces. Its basis is def2-SVP on H to F, and def2-TZVP on heavier atoms without the main groups' f functions, with diffuse functions on N, chalcogens and halogens. Every structure, vibration and energy here is from DFT or beyond. ", "energies": "Final energies are single points by PySCF, in the def2-TZVPD basis with density fitting, in SMD's continuum of water at 25 °C, with SMD18's radii for Br and I and at least 2 Å for each metal. Elements past Kr have def2's scalar-relativistic core potentials, and there is no other relativity, no spin–orbit coupling and no counterpoise correction. The second continuum is C-PCM, with 1.2 times the van der Waals radii (1.32 Å for H, and at least 2.4 Å for metals) and no surface tensions. The values in a vacuum are on the same structures. There most ions with two or more negative charges don't bind their last electrons, which only the basis holds in. CCSD(T) is a composite estimate of its basis limit in a vacuum, with ωB97M-V's solvation energy added: Hartree–Fock in quadruple zeta, MP2's correlation extrapolated from triple and quadruple zeta (both by PySCF), and Psi4's DLPNO-CCSD(T) less its local MP2 in triple zeta, with its normal cut-offs, but for a tight one on pairs and looser ones on triples. The bases are jun-cc-pV(n+d)Z for H, B to F and Al to Cl, cc-pwCVnZ for the d block, and aug-cc-pwCVnZ less its highest diffuse shell for the heavier p block, with core potentials from Cu on. The d block's outer cores and the heavier p block's d shells are correlated, and other cores are frozen. On 14 small reactions of ours, the local approximation was 0.014 eV (0.6% of their mean size) from canonical CCSD(T) on average, and at most 0.04 eV (3%), and bound every complex a little too weakly.", "charges_and_bond_orders": "Charges, Wiberg's bond orders (both in intrinsic atomic orbitals) and frontier levels are ωB97M-V's in SMD. Atoms are numbered by their lines in that point's own structure, and angles are in degrees.", "free_energies": "A free energy adds to each method's energy the zero-point and thermal terms of a rigid rotor and harmonic oscillator, with Grimme's free-rotor entropy for soft modes, at 1 mol/L. Each state is the lowest arrangement that was found for it, with no symmetry number or entropy of conformers, so values are for one bond. Changes of conformer and of hydrogen bonds, the moves of protons away from an intermediate's centre or within the reactants' and products' complexes, and a metal's uptake of water are all taken to be fast.", "barriers_and_rates": "The barrier is the largest rise in free energy along the path, from the separate reactants, their complex, or any intermediate that is reached before that rise's top. B3LYP-D4, with estimated thermal terms, judges which minima off the path are so reached. But where such a minimum seemed deep enough to raise the barrier, and its way in lay within about 30 kJ/mol of that top, ωB97M-V at 25 °C settles it for all methods. Every method's barrier is along the path that is lowest by ωB97M-V, which needn't be its own lowest. Rates are Eyring's, with no tunnelling or recrossing. The continuum is that of pure water at 25 °C at every temperature, which is a rough stand-in for a hot or concentrated bath, and its own entropy is counted in the energy. Bringing molecules together costs a gas's entropy here, so a barrier from the separate reactants probably grows too fast with temperature, by roughly 15 kJ/mol in 100 K, and these rates give no reliable activation energy."}, "known_errors": "These calculations missed their check against measurements, in every method. On 31 measured rates of molecules in water, ωB97M-V's barriers are 13 kJ/mol (17%) off on average, which is over a hundredfold in rate. It orders 49 of 53 clearly different pairs of molecules' rates rightly, but its differences are about as far off as the measured ones are large. Against 19 etch rates of Si, Ge and their compounds, each taken as one site's barrier, it's 27 kJ/mol (30%) off, and orders only 16 of 21 clear pairs rightly, so it doesn't predict selectivities. Its 22 activation energies are 30 kJ/mol (51%) too low on average. No molecule tested an oxidation, fluoride's attack on Si, or any bond of Si or Ge but Si–O, and nothing tested HfO₂, ZrO₂, a low-k film or any III–V compound but AlN. For Si–Si and Si–H bonds, ωB97M-V's barriers are 4 kJ/mol (5%) off on average against five etch rates of silicon, in baths with no oxidant. In our own tests, three new searches in place of the one, with an earlier and less thorough way of following them up, moved 102 barriers by 4 kJ/mol (6%) on average, 13 of them by over 10, and by at most 26. Converging and vibrating the structures again in a triple-zeta basis on every atom moved 21 smaller cases' barriers by 1.2 kJ/mol (1.4%) on average, and by at most 4. The forces leave out the grid's response. Adding it, on a finer grid, moved 34 structures' free energies by 0.3 kJ/mol on average (0.4% of a typical barrier), and by at most 3.", "separate_reactants": {"about": "The zero of every level is the cluster alone at 1 mol/L, and the etchant together with its waters at 13.8 mol/L, which is pure water's 55.3 shared among such clusters, each in the continuum.", "cluster": {"centre": "Si1", "centre's_charge": 0.43, "centre's_neighbours": [{"atoms": "Si1–H3", "group": "H, which leaves", "length_ang": 1.486, "bond_order": 0.96, "charge": -0.13}, {"atoms": "Si1–Ge2", "group": "GeH₃", "length_ang": 2.39, "bond_order": 1.01, "charge": 0.23, "angle_from_the_leaving_atom": 110}, {"atoms": "Si1–H4", "group": "H", "length_ang": 1.486, "bond_order": 0.96, "charge": -0.13, "angle_from_the_leaving_atom": 109}, {"atoms": "Si1–H5", "group": "H", "length_ang": 1.486, "bond_order": 0.96, "charge": -0.13, "angle_from_the_leaving_atom": 109}], "highest_filled_eV": -10.049, "lowest_empty_eV": 1.314}, "etchant_with_its_waters": {"molecules": "4 H₂O", "highest_filled_eV": -11.552}}, "mechanism": "direct: no adduct of the new group was found to lie on the path", "lowest_path_found": [{"point": "the reactants' complex", "molecules": "GeSiH₆ + 4 H₂O", "free_energy_at_25_C_kJ_per_mol": {"ωB97M-V": 22.8, "PBE0-D3(BJ)": 21.5, "r²SCAN-D4": 22.5, "LC-ωPBE-D3(BJ)": 21.8, "CCSD(T)": 24.8, "ωB97M-V in C-PCM": 32.6}, "energy_without_thermal_terms_by_ωB97M-V_kJ_per_mol": -17.1, "centre": "Si2", "centre's_charge": 0.42, "centre's_neighbours": [{"atoms": "Si2–H3", "group": "H, which leaves", "length_ang": 1.483, "bond_order": 0.96, "charge": -0.13}, {"atoms": "Si2–Ge1", "group": "GeH₃", "length_ang": 2.391, "bond_order": 1.01, "charge": 0.22, "angle_from_the_leaving_atom": 111}, {"atoms": "Si2–H11", "group": "H", "length_ang": 1.486, "bond_order": 0.96, "charge": -0.13, "angle_from_the_leaving_atom": 109}, {"atoms": "Si2–H12", "group": "H", "length_ang": 1.487, "bond_order": 0.96, "charge": -0.13, "angle_from_the_leaving_atom": 108}]}, {"point": "saddle 1", "what": "Between the two ends of its descents, Si2–O6 forms, Si2–H3 breaks, H14 moves from O4 to H3, H15 moves from O5 to O7, H16 moves from O7 to O4 and H18 moves from O6 to O5.", "unstable_mode_per_cm": "402i", "that_mode_mostly_changes": ["O7–H16", "O4–H16", "H3–H14"], "free_energy_at_25_C_kJ_per_mol": {"ωB97M-V": 130.4, "PBE0-D3(BJ)": 120.0, "r²SCAN-D4": 112.2, "LC-ωPBE-D3(BJ)": 128.1, "CCSD(T)": 145.2, "ωB97M-V in C-PCM": 138.1}, "energy_without_thermal_terms_by_ωB97M-V_kJ_per_mol": 90.6, "centre": "Si2", "centre's_charge": 0.67, "centre's_neighbours": [{"atoms": "Si2–H3", "group": "H, which leaves", "length_ang": 1.656, "bond_order": 0.6, "charge": -0.31}, {"atoms": "Si2–Ge1", "group": "GeH₃", "length_ang": 2.414, "bond_order": 0.93, "charge": 0.13, "angle_from_the_leaving_atom": 85}, {"atoms": "Si2–O6", "group": "OH", "length_ang": 1.816, "bond_order": 0.45, "charge": -0.94, "hydrogen_bonds_accepted": 1, "angle_from_the_leaving_atom": 173}, {"atoms": "Si2–H11", "group": "H", "length_ang": 1.494, "bond_order": 0.89, "charge": -0.2, "angle_from_the_leaving_atom": 87}, {"atoms": "Si2–H12", "group": "H", "length_ang": 1.493, "bond_order": 0.9, "charge": -0.18, "angle_from_the_leaving_atom": 89}], "other_changing_bonds": [{"atoms": "H3–H14", "length_ang": 1.368, "bond_order": 0.12}, {"atoms": "O4–H14", "length_ang": 1.03, "bond_order": 0.67}, {"atoms": "O4–H16", "length_ang": 1.154, "bond_order": 0.48}, {"atoms": "O5–H15", "length_ang": 1.638, "bond_order": 0.15}, {"atoms": "O7–H16", "length_ang": 1.278, "bond_order": 0.36}]}, {"point": "the products' complex", "molecules": "GeSiH₆O + H₂ + 3 H₂O", "free_energy_at_25_C_kJ_per_mol": {"ωB97M-V": -34.0, "PBE0-D3(BJ)": -28.6, "r²SCAN-D4": -38.0, "LC-ωPBE-D3(BJ)": -31.7, "CCSD(T)": -32.6, "ωB97M-V in C-PCM": -32.5}, "energy_without_thermal_terms_by_ωB97M-V_kJ_per_mol": -54.7, "centre": "Si2", "centre's_charge": 0.9, "centre's_neighbours": [{"atoms": "Si2–H3", "group": "H₂, which leaves", "length_ang": 4.114, "bond_order": 0, "charge": 0.01}, {"atoms": "Si2–Ge1", "group": "GeH₃", "length_ang": 2.394, "bond_order": 0.96, "charge": 0.16}, {"atoms": "Si2–O5", "group": "OH", "length_ang": 1.664, "bond_order": 0.75, "charge": -0.91, "hydrogen_bonds_accepted": 1}, {"atoms": "Si2–H11", "group": "H", "length_ang": 1.488, "bond_order": 0.91, "charge": -0.17}, {"atoms": "Si2–H12", "group": "H", "length_ang": 1.484, "bond_order": 0.93, "charge": -0.15}], "imaginary_modes_counted_as_real_per_cm": ["32i"]}], "barrier": {"at_25_C_kJ_per_mol": {"ωB97M-V": 130.4, "PBE0-D3(BJ)": 120.0, "r²SCAN-D4": 112.2, "LC-ωPBE-D3(BJ)": 128.1, "CCSD(T)": 145.2, "ωB97M-V in C-PCM": 138.1}, "range_over_the_methods_kJ_per_mol": 33.0, "that_range_as_percent_of_ωB97M-V's_barrier": 25, "by_ωB97M-V_it_runs": "from the separate reactants to saddle 1", "its_parts_by_ωB97M-V_kJ_per_mol": {"energy_in_a_vacuum": 127.6, "the_continuum": -37.0, "zero_point_energy": -3.5, "thermal_enthalpy": -4.0, "minus_T_times_entropy": 47.4}, "the_same_rise_by_the_structures'_B3LYP-D4_kJ_per_mol": 143.8}, "rates": [{"celsius": 25, "barrier_by_ωB97M-V_kJ_per_mol": 130.4, "log10_of_the_rate_per_second_in_pure_water": {"ωB97M-V": -10.1, "PBE0-D3(BJ)": -8.2, "r²SCAN-D4": -6.9, "LC-ωPBE-D3(BJ)": -9.6, "CCSD(T)": -12.6, "ωB97M-V in C-PCM": -11.4}}, {"celsius": 80, "barrier_by_ωB97M-V_kJ_per_mol": 139.7, "log10_of_the_rate_per_second_in_pure_water": {"ωB97M-V": -7.8, "PBE0-D3(BJ)": -6.2, "r²SCAN-D4": -5.1, "LC-ωPBE-D3(BJ)": -7.4, "CCSD(T)": -10.0, "ωB97M-V in C-PCM": -8.9}}, {"celsius": 160, "barrier_by_ωB97M-V_kJ_per_mol": 153.2, "log10_of_the_rate_per_second_in_pure_water": {"ωB97M-V": -5.5, "PBE0-D3(BJ)": -4.3, "r²SCAN-D4": -3.3, "LC-ωPBE-D3(BJ)": -5.2, "CCSD(T)": -7.3, "ωB97M-V in C-PCM": -6.4}}], "net_reaction": {"about": "That bond's reaction with the neutral reagent, between separate molecules in the continuum with no explicit water, each at 1 mol/L but for water, which is pure. Against eight measured equilibria, ωB97M-V's net reactions are 28 kJ/mol (109%) too favourable for the four in which HF replaces a borate's OH, and 6 (47%) off on average for the rest.", "smiles": "O + [SiH3][GeH3] >> O[SiH2][GeH3] + [H][H]", "free_energy_at_25_C_kJ_per_mol": {"ωB97M-V": -49.7, "PBE0-D3(BJ)": -42.6, "r²SCAN-D4": -54.0, "LC-ωPBE-D3(BJ)": -45.7, "CCSD(T)": -48.7, "ωB97M-V in C-PCM": -57.1}, "energy_without_thermal_terms_by_ωB97M-V_kJ_per_mol": -37.5}, "other_saddles_or_held_points": {"about": "These are the structures' own B3LYP-D4 energies, with no thermal terms, above the reactants' complex. None is on the paths above.", "list": [{"between": ["the reactants' complex", "an adduct"], "is_a_saddle": true, "energy_kJ_per_mol": 92.2, "changing_bonds_ang": ["Si–O 1.86", "O–H 1.56", "O–H 1.03", "O–H 1.28", "O–H 1.15"]}]}, "starts_in_the_search": 9735, "series": ["Si–H, with H or GeH₃ on the centre, in which what changes is the number of GeH₃ groups on the centre", "Si(GeH₃)–H, with H or OH on the centre, in which what changes is the number of OH groups on the centre", "Si(GeH₃)–H, with H or F on the centre, in which what changes is the number of F groups on the centre", "SiH₂(GeH₃)–H with each etchant"], "structures_ang": {"the separate cluster": ["Si -0.064 -1.006 -0.659", "Ge 0.063 0.990 0.649", "H -1.444 -1.201 -1.174", "H 0.865 -0.924 -1.816", "H 0.305 -2.189 0.162", "H -0.323 2.220 -0.197", "H 1.495 1.201 1.182", "H -0.896 0.911 1.854"], "the reactants' complex": ["Ge -1.638 -0.894 -2.059", "Si 0.296 -1.895 -1.071", "H 1.213 -0.856 -0.544", "O 2.268 1.583 0.784", "O -0.185 2.194 -0.308", "O 1.089 -0.181 2.543", "O -1.365 0.546 1.555", "H -2.294 -1.855 -3.072", "H -2.691 -0.539 -0.989", "H -1.254 0.403 -2.801", "H -0.095 -2.797 0.043", "H 1.028 -2.696 -2.088", "H 0.738 2.022 0.003", "H 2.657 2.311 1.292", "H -0.223 1.833 -1.207", "H -1.032 1.128 0.827", "H 1.935 0.943 1.462", "H 1.294 -1.098 2.302", "H -1.907 -0.124 1.110", "H 0.166 -0.030 2.218"], "saddle 1": ["Ge -0.924 1.014 -1.486", "Si -0.526 1.277 0.880", "H -1.915 0.391 1.054", "O -1.393 -1.939 0.859", "O 2.433 -0.107 -0.205", "O 1.100 2.064 0.690", "O 0.862 -2.228 -0.003", "H 0.054 1.742 -2.450", "H -0.907 -0.474 -1.925", "H -2.345 1.521 -1.860", "H 0.143 0.267 1.755", "H -1.212 2.437 1.523", "H -2.021 -2.329 0.225", "H -1.655 -0.948 0.953", "H 1.434 -1.397 -0.058", "H -0.326 -2.046 0.432", "H 1.120 2.819 0.081", "H 2.031 0.746 0.125", "H 0.810 -2.578 -0.908", "H 3.237 -0.234 0.321"], "the products' complex": ["Ge -1.656 1.115 -0.755", "Si -1.678 -0.491 1.020", "H 0.597 2.515 2.667", "O 0.453 -2.396 -1.400", "O -0.240 -1.326 1.090", "O 1.884 -0.065 -1.786", "O 1.953 0.182 0.944", "H -0.545 2.165 -0.543", "H -3.005 1.863 -0.836", "H -1.407 0.432 -2.116", "H -1.958 0.187 2.315", "H -2.729 -1.512 0.788", "H 1.003 -3.190 -1.323", "H 1.381 -0.915 -1.749", "H 0.191 -2.173 -0.478", "H 1.738 1.086 1.223", "H 1.262 0.574 -2.166", "H 0.177 2.507 2.031", "H 1.988 0.213 -0.046", "H 0.592 -0.769 1.121"]}, "run_times": ["search by a learned potential (OrbMol-v2) plus a model of solvation, 2 runs (12 to 20 atoms): 287 to 1,643 s each on 16 vCPUs (AMD EPYC).", "convergence of saddles, with the descents to their ends, by B3LYP-D4 in C-PCM water, in PySCF, 6 runs (20 atoms): 54 to 694 s each on 8 vCPUs (AMD EPYC, Intel Xeon).", "relaxation of the lowest candidates by B3LYP-D4 in C-PCM water, in PySCF, 2 runs (20 atoms): 250 to 277 s each on 8 vCPUs (AMD EPYC).", "vibrations by B3LYP-D4 in C-PCM water, in PySCF, 3 runs (20 atoms): 248 to 324 s each on 16 vCPUs (AMD EPYC).", "search by a learned potential (OrbMol-v2) plus a model of solvation, 4 runs (2 to 9 atoms): 10 to 30 s each on 4 vCPUs (AMD EPYC).", "relaxation of the lowest candidates by B3LYP-D4 in C-PCM water, in PySCF, 5 runs (2 to 12 atoms): 12 to 133 s each on 4 vCPUs (AMD EPYC).", "vibrations by B3LYP-D4 in C-PCM water, in PySCF, 5 runs (2 to 12 atoms): 4 to 235 s each on 4 vCPUs (AMD EPYC, Intel Xeon).", "def2-TZVPD single points in PySCF, in four functionals in SMD water, and in ωB97M-V also in C-PCM and a vacuum, 8 runs (2 to 20 atoms): 5 to 330 s each on 4 vCPUs (AMD EPYC, Intel Xeon)."]}